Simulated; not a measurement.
{"formula": "Mo2N", "space_group": "Pmmn", "property": "orbital make-up of the electronic states", "method": {"name": "r²SCAN, with Löwdin's projections of the states", "program": "our DFT code", "known_error": "In our tests on 61 crystals, our DFT code and VASP agreed within 0.05 eV on a centre and 1 point on a share nine times in ten, but another choice of orbitals often changes a share by 10 to 60% of itself, and typically moves a centre by 0.1 eV, or by 0.3 for an early metal's d and 0.7 for a metal's p."}, "notes": ["Our DFT code projects the states on free atoms' orbitals, made orthogonal by Löwdin's method, and our own script averages over energy, so counts and shares are approximate.", "A shell's centre is the mean energy of the middle 80% of its filled states, over all its element's atoms, and its marks are the means around their 10% and 90% points. Its count includes its share of the bonds, so a formally empty shell has one too.", "What a shell has below the lowest energy that is counted, as in the 2s bands of N, O and F, is left out, so its count can be short.", "Energies are from the Fermi level, and states are counted down to −12 eV. A shell may have gaps between its marks, so its centre is a mean and needn't be a level. Weight in a distant band can pull a mark far out, and the centre too.", "Densities of states are of both spins, and are converged to about 5%, except beside narrow peaks and in dips. Those at the Fermi level are averaged over about 0.1 eV, so beside a steep edge they take in its tail.", "The rest of the states lies in shells that aren't named, such as most elements' outer s, or in no orbital, as between the atoms. Most metals' empty p shells aren't projected on, so their neighbours' counts and shares take in part of that weight."], "structure": {"origin_choice": 2, "cell": {"a": 2.882, "b": 4.187, "c": 5.944}, "sites": [["Mo", "2a", 0.25, 0.25, 0.1166], ["Mo", "2a", 0.25, 0.25, 0.6646], ["N", "2b", 0.25, 0.75, 0.6208]], "relaxed_in": "r²SCAN", "starting_structure": "a calculated one from the Open Quantum Materials Database"}, "values": {"filled_shells": {"Mo 4d": {"electrons_per_atom": 4.8, "centre_eV": -3.23, "lower_mark_eV": -7.0, "upper_mark_eV": -0.9}, "N 2p": {"electrons_per_atom": 4.0, "centre_eV": -6.34, "lower_mark_eV": -8.0, "upper_mark_eV": -2.9}}, "states_at_the_fermi_level_per_eV_per_atom": 0.33, "mean_states_per_eV_per_atom_in_ranges_from_the_fermi_level": {"−1.5 to 0 eV": 0.5, "−0.3 to 0 eV": 0.33, "0 to 0.3 eV": 0.38, "0 to 1.5 eV": 0.71}, "shares_at_the_fermi_level_percent": {"Mo 4d": 91, "N 2p": 6, "the rest": 3}, "states_at_the_fermi_level_per_eV_per_atom_of_its_element": {"Mo 4d": 0.45, "N 2p": 0.063}}, "ground_state": {"method": "r²SCAN", "program": "our DFT code", "energy_above_hull_meV_per_atom": 2, "magnetic_order": "none"}, "notes_on_the_results": {"notes": ["Within 1.5 eV of the Fermi level the density of states, per eV and atom and averaged over about 0.1 eV, is highest (1.01) at +0.90 eV. Within 1.5 eV of the Fermi level it is lowest (0.33) at −0.10 eV."]}, "run_times": {"this_property": ["Our DFT code, r²SCAN single point with density of states (6 atoms, 648 k-points, 4,048-point k-mesh for the density of states): 16 s on 16 vCPUs (Intel Xeon)."]}}